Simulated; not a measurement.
{"formula": "Cr2RuSe4", "space_group": "P-1", "property": "relaxed structure and formation energy", "method": {"name": "r²SCAN", "program": "dft", "known_error": "On compounds other than oxides and halides in our tests, it missed measured formation enthalpies by 0.06 eV per atom and volumes by 1.6% on average. Its competing phases and elements may have used any of our builds. Put on one zero, their energies agreed within 0.13 meV per atom in nine of ten, but about one magnetic run in fifty ended in another state."}, "notes": ["A learned potential took the relaxation's first steps, and DFT finished it. No distortion of lower symmetry was looked for, except any that an order of spins or orbitals brings, so the crystal may be unstable against one.", "The hull is built from a list of measured and predicted phases of these elements, in the same method. Most of those were relaxed by a learned potential and then loosely by DFT, which in a few left the potential's cell as it was.", "In our tests the cohesive energies of 22 transition metals missed by 0.4 eV per atom on average, and a compound carries its elements' errors in proportion.", "A label such as Cr1 counts that element's sites, in the structure's order.", "Our list of phases has no other structure of this formula, so none was compared.", "Its gap is called direct or indirect in the zone of the magnetic cell, which is twice as large as the crystal's primitive cell and folds its bands.", "r²SCAN can choose the wrong magnetic order, or give one to a crystal that really has none."], "caution": "Some of these results are doubtful; see the notes after them.", "values": {"formation_energy_eV_per_atom": -0.602, "energy_above_hull_meV_per_atom": 106, "cohesive_energy_eV_per_atom": 3.94, "band_gap_eV": 0.21, "gap_is_direct": false, "least_direct_gap_eV": 0.33, "density_g_per_cm3": 5.98, "volume_Å3_per_atom": 20.68, "magnetic_order": "antiferromagnetic", "kind_of_order_is_decided_in_this_method": true, "net_moment_μB_per_formula_unit": 0.0, "dimensions_of_bonding": 3, "is_polar": false, "nearest_neighbours_Å": {"Cr–Se": 2.42, "Ru–Se": 2.47}, "neighbours": {"Cr1 and Cr2": "5 Se at 2.42 to 2.53 Å, 2 Ru at 2.64 to 2.71 Å and 2 Cr at 2.80 to 2.88 Å", "Ru": "5 Se at 2.47 to 2.60 Å and 4 Cr at 2.64 to 2.71 Å", "Se1": "2 Cr at 2.48 Å and 2 Ru at 2.53 and 2.60 Å", "Se2 and Se4": "1 Ru at 2.48 to 2.49 Å and 3 Cr at 2.46 to 2.53 Å", "Se3": "2 Cr at 2.42 and 2.45 Å and 1 Ru at 2.47 Å"}, "shortest_distances_of_other_pairs_Å": {"Ru–Ru": 3.52}, "lowest_mixture_of_other_formulas": [{"formula": "Cr2Se3", "space_group": "R-3", "share_of_atoms": 0.714, "formation_energy_eV_per_atom": -0.834, "structure_is_from": "the Materials Project"}, {"formula": "RuSe2", "space_group": "Pa-3", "share_of_atoms": 0.214, "formation_energy_eV_per_atom": -0.524, "structure_is_from": "the Materials Project"}, {"formula": "Ru", "share_of_atoms": 0.071}], "energy_above_that_mixture_meV_per_atom": 106}, "structure": {"cell": {"a": 6.679, "b": 6.687, "c": 6.516, "alpha": 93.64, "beta": 93.17, "gamma": 93.17}, "sites": [["Cr", "2i", 0.0915, 0.2827, 0.4469], ["Cr", "2i", 0.2836, 0.9556, 0.5979], ["Ru", "2i", 0.0484, 0.9141, 0.2468], ["Se", "2i", 0.1219, 0.7837, 0.8764], ["Se", "2i", 0.2279, 0.6325, 0.3863], ["Se", "2i", 0.2774, 0.2817, 0.7811], ["Se", "2i", 0.368, 0.1268, 0.2759]], "relaxed_in": "r²SCAN", "before_relaxation": {"source": "a guess, made by putting other elements into another crystal's structure, and relaxing or resizing it with learned potentials", "space_group": "P-1", "cell": {"a": 6.519, "b": 6.524, "c": 6.584, "alpha": 92.23, "beta": 94.31, "gamma": 93.71}, "sites": [["Cr", "2i", 0.0842, 0.2555, 0.4517], ["Cr", "2i", 0.2639, 0.9579, 0.5889], ["Ru", "2i", 0.049, 0.912, 0.2364], ["Se", "2i", 0.1267, 0.773, 0.8706], ["Se", "2i", 0.2274, 0.6308, 0.3943], ["Se", "2i", 0.2882, 0.2812, 0.773], ["Se", "2i", 0.3735, 0.1301, 0.2809]]}}, "notes_on_the_results": {"notes": ["Through its 5 Se, each Cr shares edges with 3 Cr and 2 Ru, and corners with 2 Cr (Cr–Se–Cr 133 to 135°) and 2 Ru. Through its 5 Se, Ru shares edges with 4 Cr and 1 Ru, and corners with 4 Cr.", "The formation energy is relative to antiferromagnetic bcc Cr, hcp Ru and trigonal Se.", "Calculated moments can open a gap as narrow as this crystal's in one that is really a metal, as r²SCAN's do in TaSe₂, though a real gap may also be wider."]}, "run_times": {"relaxation_and_ground_state": ["The learned potential PET-OMat, first guess at the structure, which DFT may not use (14 atoms): 11 s on 4 vCPUs (AMD EPYC).", "r²SCAN single point (14 atoms, 36 k-points, spin-polarised): 76 s on 4 vCPUs (AMD EPYC).", "r²SCAN relaxation (14 atoms, 150 k-points, spin-polarised, 7 steps): 9.2 min on 16 vCPUs (AMD EPYC).", "r²SCAN relaxation (14 atoms, 150 k-points, spin-polarised, 7 steps): 15 min on 32 vCPUs (AMD EPYC).", "r²SCAN relaxation, with its SCF unconverged (14 atoms, 150 k-points, spin-polarised): 3.8 min on 16 vCPUs (AMD EPYC).", "r²SCAN single point, 39 runs: from 13 s (14 atoms, 126 k-points, light settings) to 63 s (14 atoms, 360 k-points, spin-polarised) on 16 vCPUs (AMD EPYC), summing to 26 min.", "r²SCAN relaxation, 12 runs: from 28 s (14 atoms, 128 k-points, 7 steps) to 3.4 min (28 atoms, 64 k-points, spin-polarised, 9 steps) on 16 vCPUs (AMD EPYC), summing to 18 min.", "r²SCAN single point with band energies, 3 runs (28 atoms, 64 k-points, spin-polarised): from 51 s (bands at 15 k-points) to 2.5 min (bands at 128 k-points) on 16 vCPUs (AMD EPYC), summing to 4.3 min.", "Together these used 24 vCPU-hours."]}}